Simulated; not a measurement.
{"formula": "La3C2", "space_group": "P-3m1", "property": "relaxed structure and formation energy", "method": {"name": "r²SCAN+rVV10", "program": "dft", "known_error": "On layered crystals in our tests, it missed measured formation enthalpies by 0.08 eV per atom and volumes by 1.9% on average. Its competing phases and elements may have used any of our builds. Put on one zero, their energies agreed within 0.13 meV per atom in nine of ten, but about one magnetic run in fifty ended in another state."}, "notes": ["A learned potential took the relaxation's first steps, and DFT finished it. No distortion of lower symmetry was looked for, except any that an order of spins or orbitals brings, so the crystal may be unstable against one.", "The hull is built from a list of measured and predicted phases of these elements, in the same method. Most of those were relaxed by a learned potential and then loosely by DFT, which in a few left the potential's cell as it was.", "The states at the Fermi level are averaged over about 0.1 eV.", "A label such as La1 counts that element's sites, in the structure's order.", "Our list of phases has no other structure of this formula, so none was compared."], "values": {"formation_energy_eV_per_atom": -0.186, "energy_above_hull_meV_per_atom": 61, "cohesive_energy_eV_per_atom": 5.81, "band_gap_eV": 0.0, "states_at_fermi_level_per_eV_per_atom": 0.39, "unenhanced_sommerfeld_coefficient_mJ_per_K2_per_mol_of_atoms": 0.92, "density_g_per_cm3": 5.77, "volume_Å3_per_atom": 25.38, "magnetic_order": "none", "dimensions_of_bonding": 2, "is_polar": false, "nearest_neighbours_Å": {"La–C": 2.53}, "neighbours": {"La1": "6 C at 2.81 Å and 12 La (6 at 3.72 and 6 at 3.80 Å) [LaC₆ octahedron, angles 85 to 95°]", "La2": "3 C at 2.53 Å and 9 La (3 at 3.72 and 6 at 3.80 Å)", "C": "6 La (3 at 2.53 and 3 at 2.81 Å)"}, "lowest_mixture_of_other_formulas": [{"formula": "La2C", "space_group": "R-3m", "share_of_atoms": 0.7, "formation_energy_eV_per_atom": -0.22, "structure_is_by_analogy": true}, {"formula": "La4C5", "space_group": "Pbam", "share_of_atoms": 0.3, "formation_energy_eV_per_atom": -0.309, "structure_is_by_analogy": true}], "energy_above_that_mixture_meV_per_atom": 61}, "structure": {"cell": {"a": 3.802, "c": 10.135}, "sites": [["La", "1a", 0, 0, 0], ["La", "2d", "1/3", "2/3", 0.2969], ["C", "2d", "1/3", "2/3", 0.8263]], "relaxed_in": "r²SCAN+rVV10", "before_relaxation": {"source": "a calculated one from the Open Quantum Materials Database", "space_group": "P-3m1", "cell": {"a": 3.806, "c": 10.067}, "sites": [["La", "1a", 0, 0, 0], ["La", "2d", "1/3", "2/3", 0.299], ["C", "2d", "1/3", "2/3", 0.8244]]}}, "notes_on_the_results": {"notes": ["Through its 6 C, La1 shares edges with 12 La, and corners with 6 La (La–C–La 171°). Through its 3 C, La2 shares edges with 3 La, and corners with 9 La (La–C–La 98 to 171°).", "The strongest bonds, judged by their lengths, form layers, and the shortest contact between those is La–La at 4.67 Å.", "The formation energy is relative to double hcp La and graphite.", "No lower state came from starting with parallel spins."]}, "run_times": {"relaxation_and_ground_state": ["The learned potential PET-MAD, first guess at the structure, which DFT may not use (5 atoms): 21 s on 4 vCPUs (AMD EPYC).", "r²SCAN+rVV10 single point, 4 runs (5 atoms): from 7 s (243 k-points, light settings) to 9 s (243 k-points, spin-polarised, light settings) on 4 vCPUs (AMD EPYC), summing to 33 s.", "r²SCAN+rVV10 relaxation, 3 runs (5 atoms): from 7 s (400 k-points, 4 steps) to 10 s (845 k-points, 4 steps) on 16 vCPUs (AMD EPYC), summing to 26 s.", "r²SCAN+rVV10 single point with band energies (5 atoms, 400 k-points, bands at 235 k-points): 9 s on 16 vCPUs (AMD EPYC).", "Together these used 13 vCPU-minutes."]}}